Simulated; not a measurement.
{"formula": "Co4Rh3", "space_group": "I4/mmm", "property": "plasma frequency and Fermi velocity", "method": {"name": "r²SCAN", "program": "The DFT code and BoltzTraP2 26.3.1", "known_error": "In our tests on 28 metals, its plasma frequencies missed the measured ones by 13% in the median and were mostly too high, most of all in the magnets Fe and FeSn, at 1.7 and 2.6 times the measured."}, "notes": ["BoltzTraP2 interpolated the bands from 245 irreducible k-points. The sums over the Fermi surface are at 300 K, without spin–orbit coupling. The plasma frequency is Drude's, unscreened. All electrons are taken to have one mean free path λ, which isn't calculated. Correlations that make electrons heavier are left out.", "These are the figures of the magnetic order that is given, and can change much with that order.", "The remaining notes are on the crystal's structure and ground state.", "r²SCAN puts the magnetic metals Cr, Fe and Co too low in energy beside many of their compounds, so one that has been made can seem unstable, most of all where that element is among its competing phases.", "r²SCAN can give a metal moments that are too large, or that the real one lacks, and can choose the wrong order."], "caution": "The crystal's structure or ground state is in some doubt; see the notes after the results.", "values": {"plasma_frequency_eV": 6.41, "rms_fermi_velocity_1e5_m_per_s": 4.59, "resistivity_times_mean_free_path_1e-16_ohm_m2": 6.51, "lowest_plasma_frequency_eV": 5.0, "highest_plasma_frequency_eV": 7.01, "resistivity_times_mean_free_path_along_best_axis_1e-16_ohm_m2": 5.28, "resistivity_times_mean_free_path_along_worst_axis_1e-16_ohm_m2": 12.2, "spin_polarisation_of_current_percent": 25}, "structure": {"cell": {"a": 2.632, "c": 24.945}, "sites": [["Co", "4e", 0, 0, 0.1378], ["Co", "4e", 0, 0, 0.4273], ["Rh", "2a", 0, 0, 0], ["Rh", "4e", 0, 0, 0.2905]], "relaxed_in": "r²SCAN", "starting_structure": "a calculated one from the Alexandria database"}, "ground_state": {"method": "r²SCAN", "program": "dft", "energy_above_hull_meV_per_atom": 66, "magnetic_order": "ferromagnetic"}, "notes_on_the_results": {"notes": ["The plasma frequency is 7.01 eV in the ab plane and 5.00 along c, with a root mean square of 6.41.", "The resistivity times λ is 5.28 × 10⁻¹⁶ Ω m² in the ab plane and 12.2 along c, with a harmonic mean of 6.51.", "The mean plasma frequency is 5.07 eV for the majority spin and 3.93 eV for the minority spin, which add in squares. In these sums the two spins have 0.19 and 0.73 states per eV and atom, with root-mean-square velocities of 8.03 and 3.15 × 10⁵ m/s. With one relaxation time, the current's spin polarisation is 25%, in favour of the majority spin.", "The remaining notes are on the crystal's structure and ground state.", "The ground state leaves out spin–orbit coupling, which is strong on Rh, and can change or remove the moments, and with them the order and any gap."]}, "run_times": {"this_property": ["r²SCAN single point with band energies, 3 runs (7 atoms, 1,024 k-points, spin-polarised): from 15 s (bands at 108 k-points) to 37 s (bands at 320 k-points) on 16 vCPUs (Intel Xeon), summing to 84 s.", "BoltzTraP2, band interpolation and Boltzmann transport, 2 runs (7 atoms, 24 bands): 39 s (108 irreducible k-points) and 43 s (245 irreducible k-points) on 4 vCPUs (AMD EPYC).", "Together these used 28 vCPU-minutes."]}}